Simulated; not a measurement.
{"formula": "Ce2TcNi3Si4", "space_group": "P-4m2", "property": "magnetic ground state among collinear orders", "method": {"name": "r²SCAN", "program": "dft", "known_error": "On compounds of Ce, Yb and the actinides in our tests, it told rightly whether a magnet has a net moment or is an antiferromagnet in 29 of 41, and gave moments to 30 of 43 that have no magnetic order. Its competing phases and elements may have used any of our builds. Put on one zero, their energies agreed within 0.13 meV per atom in nine of ten, but about one magnetic run in fifty ended in another state."}, "notes": ["The moments are spins alone, and a site's is that within a sphere whose radius is about 0.4 of its atom's shortest bond.", "A label such as Ni1 counts that element's sites, in the structure's order.", "The polarisation is averaged over about 0.1 eV.", "r²SCAN leaves the 4f electron of trivalent Ce at the Fermi level, which can make an insulator a metal. A partly filled 4f shell has several states in r²SCAN, and a calculation can end in one that is up to 0.1 eV per atom above the lowest.", "r²SCAN can give a metal moments that are too large, or that the real one lacks, and can choose the wrong order.", "The moment on Ce is the spin alone, without the orbital moment, which opposes the spin and is usually larger."], "caution": "Some of these results are doubtful; see the notes after them.", "structure": {"cell": {"a": 4.058, "c": 9.574}, "sites": [["Ce", "2g", 0, 0.5, 0.2562], ["Tc", "1a", 0, 0, 0], ["Ni", "1b", 0.5, 0.5, 0], ["Ni", "2g", 0, 0.5, 0.6199], ["Si", "1c", 0.5, 0.5, 0.5], ["Si", "1d", 0, 0, 0.5], ["Si", "2g", 0, 0.5, 0.8685]], "relaxed_in": "r²SCAN", "starting_structure": "a calculated one from the Alexandria database"}, "values": {"magnetic_order": "ferromagnetic", "kind_of_order_is_decided_in_this_method": false, "net_moment_μB_per_formula_unit": 1.61, "magnetisation_T": 0.12, "site_moments_μB": {"Ce": 0.64, "Tc": 0.08, "Ni1": -0.05}, "spin_polarisation_at_fermi_level_percent": 33, "list_of_orders": [{"order": "parallel spins", "energy_meV_per_magnetic_atom": 0}, {"order": "spins opposed in none of the Ce–Ce pairs at 4.06 Å, all at 5.48 Å and none at 5.68 Å", "energy_meV_per_magnetic_atom": 4.0}, {"order": "spins opposed in 1/4 of the Ce–Ce pairs at 4.06 Å, 1/4 at 5.48 Å and 1/4 at 5.68 Å", "energy_meV_per_magnetic_atom": 10.3}, {"order": "spins opposed in half of the Ce–Ce pairs at 4.06 Å, half at 5.48 Å and half at 5.68 Å", "energy_meV_per_magnetic_atom": 14.7}, {"order": "spins opposed in all of the Ce–Ce pairs at 4.06 Å, half at 5.48 Å and half at 5.68 Å", "energy_meV_per_magnetic_atom": 17.8}]}, "ground_state": {"method": "r²SCAN", "program": "dft", "energy_above_hull_meV_per_atom": 0}, "notes_on_the_results": {"notes": ["By their coarse meshes of k-points, the list's energies can be several meV off.", "The magnetic order is undecided, since the lowest states are too close to rank with confidence. One of them has opposed spins and no net moment, and the values are for another.", "This is the lowest state found from ten collinear starts. The list's distances and energies, per Ce, are from rougher runs with fewer k-points, on the structure relaxed from parallel spins. With the full k-points, and relaxed only where that promised a gain, the best other state lies 3.1 meV per Ce higher. The best other state turns over less often than the simplest orders do, as with two layers up and two down, or unevenly, as with one spin in four. Against parallel spins, the lowest of the simplest lies at +19.1 meV per Ce with the full k-points. The list leaves out further states, from +27 up."]}}